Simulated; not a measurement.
{"formula": "HfZrMoPd", "space_group": "P4mm", "property": "optical response and colour of a metal", "method": {"name": "r²SCAN", "program": "dft", "known_error": "In our tests on 21 metals, its reflectance near 633 nm missed the measured one by 4 percentage points in the median, but by 19 to 28 in copper, TiN and AuAl₂, and in an earlier test by 38 in VN."}, "notes": ["The spectrum is that of independent particles, without local fields or spin–orbit coupling. The free electrons' damping isn't calculated, but taken as 0.1 eV. The transitions between bands are smeared by 0.1 eV, and their lifetimes, which would smooth peaks and dips, are left out.", "A reflectance is a flat surface's at normal incidence, and the colour is that of its mirror reflection in daylight. They and ε are means over polarisations. The film is free-standing and has that mean ε, and the sunlight is AM1.5G. The sphere is far smaller than the wavelength, and a value for a range is a mean over photon energy.", "The lowest plasmon is taken as the first energy at which ε₁ rises through zero with an ε₂ under 2, or under 5 if that zero is sharp. The strongest peak of energy loss can lie far higher. Over 8 eV ε₁ often grazes zero, so the plasmon can be many eV wide, and another zero could have counted. Its energy hasn't been tested against measurement."], "values": {"unscreened_plasma_energy_of_free_electrons_eV": 4.49, "least_unscreened_plasma_energy_over_polarisations_eV": 4.11, "polarisation_of_plasmon_and_onset": "across c", "lowest_plasmon_eV": 12.48, "interband_onset_eV": null, "reflectance_percent": {"450 nm": 52, "550 nm": 55, "633 nm": 54, "650 nm": 55}, "permittivity_at_633_nm": {"ε1": 1.4, "ε2": 23}, "interband_ε2": {"0.5 eV": 64, "0.75 eV": 53, "1 eV": 44, "1.25 eV": 33, "1.5 eV": 25, "2 eV": 23, "3 eV": 19, "5 eV": 11}, "colour_CIELAB": {"L*": 79, "a*": -1, "b*": 2, "C*": 3}, "sunlight_absorbed_by_an_opaque_piece_percent": 40, "daylight_through_a_10_nm_film_percent": 20, "width_of_hyperbolic_range_eV": 0.0, "absorption_of_a_small_sphere_in_water_um2_per_um3": {"400 to 700 nm": 12, "700 to 1350 nm": 4.8}, "mean_interband_ε2_from_800_to_2500_nm": 43}, "structure": {"cell": {"a": 3.337, "c": 6.57}, "sites": [["Hf", "1a", 0, 0, 0], ["Zr", "1a", 0, 0, 0.4816], ["Mo", "1b", 0.5, 0.5, 0.2397], ["Pd", "1b", 0.5, 0.5, 0.7453]], "relaxed_in": "r²SCAN", "starting_structure": "a calculated one from the Alexandria database"}, "ground_state": {"method": "r²SCAN", "program": "dft", "energy_above_hull_meV_per_atom": 1, "magnetic_order": "none"}, "notes_on_the_results": {"notes": ["The free electrons' plasma energy is 4.49 eV (4.7 across c and 4.1 along c). The plasmon is given for light polarised across c, where the crystal conducts best. That polarisation's ε₁ first rises through zero at 1.50 eV, but with an ε₂ of 28 that is too damped to count as a plasmon. The lowest zero that is sharp, or has little loss, is the plasmon at 12.48 eV.", "For light polarised across c, the ε₂ of the transitions between bands is already over 1 at 0.3 eV, the lowest energy that is looked at, so no onset is given. A clear window, in which it stays under 1 just above the plasmon, is looked for only where the plasmon lies under 5 eV.", "At 633 nm, by axis, ε is 0.49 + 27i across c and 3.1 + 15i along c. Depending on the polarisation, it reflects 58% across c and 46% along c, a contrast of 12 points.", "The absorption of a small sphere of it in water has no strong, clear peak between 0.5 and 5 eV, but rises to 47 μm² per μm³ by 5 eV. The sphere's plasmon needs ε₁ near −3.5 and a small ε₂.", "From 2.02 eV to 2.87 eV, ε₁ is negative for one polarisation and positive for another, and that is the widest of several such stretches. But to count as hyperbolic it has to be larger in size than ε₂ in both, and no such range is 0.05 eV wide. Within that stretch it comes nearest at 2.60 eV, where ε is −2.8 + 19i across c and 6.6 + 18i along c."]}, "run_times": {"this_property": ["r²SCAN single point with independent-particle optics (4 atoms, 810 k-points, 405-point k-mesh for the optics, 80 bands, k·p interpolation between the k-points): 36 s on 4 vCPUs (AMD EPYC)."]}}